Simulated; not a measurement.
{"formula": "Ba3SnSb2O9", "space_group": "P-3m1", "property": "electric field gradients and quadrupole couplings", "method": {"name": "r²SCAN", "program": "dft", "known_error": "In our tests on 74 crystals, 83 quadrupole couplings of various elements lay typically 10% from the measured ones, and within 25% four times in five, though small ones can be far off."}, "notes": ["Spin–orbit coupling is left out, which can move the gradients at and beside Sn and Sb. In our tests it moved some heavy elements' by next to nothing, and Bi's in Bi₂Se₃ by over half."], "caution": "Some of these results are doubtful; see the notes after them.", "values": {"sites": null}, "structure": {"cell": {"a": 5.944, "c": 7.283}, "sites": [["Ba", "1a", 0, 0, 0], ["Ba", "2d", "1/3", "2/3", 0.3334], ["Sn", "1b", 0, 0, 0.5], ["Sb", "2d", "1/3", "2/3", 0.8305], ["O", "3e", 0.5, 0, 0], ["O", "6i", 0.1669, 0.8331, 0.6649]], "relaxed_in": "r²SCAN", "starting_structure": "a calculated one from the Alexandria database"}, "ground_state": {"method": "r²SCAN", "program": "dft", "energy_above_hull_meV_per_atom": 72, "magnetic_order": "none"}, "notes_on_the_results": {"notes": ["The gradients are for atoms at rest. Vzz is the tensor's principal value of largest size, in 10²¹ V/m², and η its asymmetry. C_Q is the size of eQVzz/h, for ¹²¹Sb, which has spin 5/2 and Q = −543 mb (Stone, IAEA, INDC(NDS)-0833, 2021). A site's number counts its element's sites in the structure's order. None is given as a value, since a gradient at Sb didn't settle.", "The gradient at Sb didn't settle, since its Vzz of about −0.41 changes by 0.15 on a coarser mesh of k-points.", "Vzz at other sites: Ba1 +0.41, Ba2 −0.16, Sn +1.07, O1 +12.0, O2 +11.1.", "At another element's site that isn't called unsure, a coarser mesh of k-points may change the gradient by up to a quarter, or by 0.04 × 10²¹ V/m² where it is small.", "The remaining notes are on the crystal's structure and ground state.", "By the formula's charges, its Sb has a partly filled s shell, so in the real crystal those ions may split into two valences and open a gap. In our tests BaBiO₃, SrBiO₃ and BiO₂ were metals with one Bi site, but had gaps in lower forms with two."]}, "run_times": {"this_property": ["r²SCAN single point with electric field gradients, 2 runs (15 atoms): 6 s (972 k-points) and 8 s (525 k-points) on 16 vCPUs (AMD EPYC)."]}}